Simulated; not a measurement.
{"formula": "Na2RhNpSe4", "space_group": "P2/m", "property": "magnetic ground state among collinear orders", "method": {"name": "r²SCAN", "program": "dft", "known_error": "On compounds of Ce, Yb and the actinides in our tests, it told rightly whether a magnet has a net moment or is an antiferromagnet in 29 of 41, and gave moments to 30 of 43 that have no magnetic order."}, "notes": ["The moments are spins alone, and a site's is that within a sphere whose radius is about 0.4 of its atom's shortest bond.", "A label such as Se1 counts that element's sites, in the structure's order.", "The values with spin–orbit coupling rest on a further run, with no atom moved and the spins started along c. All the others leave it out. A small change in an actinide's spin doesn't show that the coupling matters little.", "A partly filled 5f shell has several states in r²SCAN, and a calculation can end in one that is up to 0.1 eV per atom above the lowest, with another gap and another ranking of the magnetic orders.", "The moments on neptunium are the spins alone, without the orbital moment, which opposes the spin and is usually as large or larger. The real moments on neptunium, and their order, may be quite different, or they may vanish.", "r²SCAN puts the filled 5f levels of neptunium too high and the empty ones too low, so the real gap may be much wider than r²SCAN's.", "The ground state's two gaps alone don't show whether spin–orbit coupling has inverted the bands."], "caution": "Some of these results are doubtful; see the notes after them.", "structure": {"cell": {"a": 6.571, "b": 4.008, "c": 7.429, "beta": 108.18}, "sites": [["Na", "1a", 0, 0, 0], ["Na", "1e", 0.5, 0.5, 0], ["Rh", "1f", 0, 0.5, 0.5], ["Np", "1g", 0.5, 0, 0.5], ["Se", "2m", 0.2029, 0, 0.7056], ["Se", "2n", 0.2311, 0.5, 0.2667]], "relaxed_in": "r²SCAN", "starting_structure": "a calculated one from the Alexandria database"}, "values": {"magnetic_order": "antiferromagnetic", "kind_of_order_is_decided_in_this_method": true, "net_moment_μB_per_formula_unit": 0.0, "site_moments_μB": {"Np": [3.46, -3.46], "Se1": [0.05, -0.05]}, "with_spin_orbit": {"sizes_of_spin_moments_μB": {"Np": 3.27}}, "without_it_on_the_same_k_points": {"sizes_of_spin_moments_μB": {"Np": 3.46}}, "list_of_orders": [{"order": "spins opposed in all of the Np–Np pairs at 4.01 Å, none at 6.58 Å and half at 7.43 Å", "energy_meV_per_magnetic_atom": -1.7}, {"order": "the ground state's order (spins opposed in all of the Np–Np pairs at 4.01 Å, none at 6.58 Å and none at 7.43 Å)", "energy_meV_per_magnetic_atom": -1.5}, {"order": "spins opposed in all of the Np–Np pairs at 4.01 Å, none at 6.58 Å and all at 7.43 Å", "energy_meV_per_magnetic_atom": -1.4}, {"order": "parallel spins", "energy_meV_per_magnetic_atom": 0}]}, "ground_state": {"method": "r²SCAN", "program": "dft", "energy_above_hull_meV_per_atom": 98}, "notes_on_the_results": {"notes": ["By their coarse meshes of k-points, the list's energies can be several meV off.", "Spins are opposed in all of the Np–Np pairs at 4.01 Å. The spins form alternating (010) layers, 4.0 Å apart.", "This is the lowest state found from 11 collinear starts. The list's distances and energies, per Np, are from rougher runs with fewer k-points, on the structure relaxed from parallel spins. With the two compared states relaxed and with the full k-points, this state lies 2.1 meV per Np below parallel spins. The order that is lowest in the list ends 1.0 meV per Np above this one. The list leaves out further states, from +9.1 up.", "A run with spin–orbit coupling can settle in several states, so it was started both afresh and from the saved density of a run without the coupling. The start from the density gives the values with the coupling, since it ended 114 meV per Np atom below the fresh start, which had no gap, or one under 0.05 eV. These starts can't rule out a still lower state. Each run that read the density was on the DFT code, and its time includes a repeat of the run that saved it."]}}